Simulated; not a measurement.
{"defect": "interstitial O", "place": "3.4 Å inside the electrode from interface 1", "stack": "monoclinic HfO₂(001) between TaN(001) electrodes", "series": ["Interstitial O, in a stack of monoclinic HfO₂(001) between TaN(001) electrodes, by its depth", "Interstitial O inside the electrode, for monoclinic HfO₂ between electrodes, by the electrode"], "model": "The clean cell has 310 atoms and an area of 132 Å², with sides of 11.5 and 11.6 Å. It repeats the electrode and the oxide with no vacuum, so it's a shorted capacitor with two interfaces, whose outer planes of metal are 19.0 Å apart. The electrode is 5 atomic planes of stoichiometric rock-salt TaN(001). It's strained by +3.4% and +2.0% in the plane, to fit the oxide, which has r²SCAN's lattice. The oxide has its exact formula, with no further oxygen for the electrode. From interface 1 to 2, its planes of 10 cations have 12, 18, 20, 20, 20, 19 and 11 O atoms before, between and after them. The electrode has drawn O outwards, so that the oxide's outer layers are rebuilt and have O vacancies of their own. The learned potential PET-MAD annealed its faces from 2200 K, with springs that kept the electrode whole and the layers from mixing. r²SCAN took the lowest of 2 such stacks, tried 28 local disturbances on it (none of the last round lowered it by over 0.06 eV), and relaxed its atoms and period. It is one model, and a real interface has many structures. ", "method": "Plane-wave PAW DFT, with waves that fade out about a cutoff of 510 eV and end at 561, a shifted 2×2×1 k-mesh and 0.2 eV of Gaussian smearing, extrapolated to none. The meta-GGA r²SCAN relaxed all the atoms. The screened hybrid HSE06, the meta-GGA LAK and the GGA PBEsol are single points on its structures. Each functional's last run had a search for lower electronic states, and a free spin unless a note says otherwise. A hybrid gives the oxide the widest gap of these, and is the least suited to the metal. The learned potential PET-MAD tried it in 14 voids of this region, and relaxed 30 more starts around the best. r²SCAN relaxed 4 of the resulting forms. Before r²SCAN's lowest form was chosen, another learned potential relaxed 64 distortions of the best so far, and r²SCAN relaxed 3 of the new forms that it gave. The lattice is the clean stack's. Every formation energy includes r²SCAN's step to a 4×4×1 mesh, which is +0.06 eV. The oxide's band edges are its bulk's in the same functional, lined up by the potential at its inner atoms. The cell is neutral, so any charge on the defect comes from the electrodes, whose Fermi level sets it. Every value is for this cell's 7.5 × 10¹³ defects per cm², with no correction to a lone defect. Inside the oxide that density favours smaller charges, lowers a positive defect's levels and raises a negative one's. No value has vibrations or temperature.", "known_errors": "Against 10 measured barriers for electrons, in stacks with stoichiometric interfaces, HSE06 was 1.34 eV off on average (42% of their size), mostly too low. That failed our check, as it did no better between like cases than predicting no change. Against 8 measured barriers for electrons, in stacks with oxidised interfaces, HSE06 was 0.80 eV off on average (25% of their size), mostly too low. That failed our check, as it did no better between like cases than predicting no change. A defect's shift of the barrier had the measured sign in 9 of 9 cases in HSE06, as a median over sites, though 7 of those medians were under 0.1 eV. No formation energy or size of a shift was checked. Where this model's barriers differ from a real gate's, a defect inside the oxide can take another charge there, and its energy differs by about its charge times that. In r²SCAN, doubling the cell's area (at one k-point) lowered the formation energies of charged defects inside the oxide by 0.07 to 0.21 eV in HfO₂ (four cases, averaging 3.5% of their mean size) and by 0.4 to 0.5 eV in SiO₂ (three, 23%). It moved two in amorphous Al₂O₃ by −0.1 and +0.7 eV, the second of which had rebuilt the small cell's glass, and two at an interface by up to 0.06 eV. A harder search, from other random starts, agreed within 0.02 eV in 22 of 23 sampled cases, and lowered one O vacancy in a glass by 1.4 eV (23%). Both used only PET-MAD. Further starts from another learned potential lowered 5 of 50 cases by over 0.1 eV, by a median of 0.4 eV (19%) and up to 4.8, and the method says whether this case had those. No search annealed, so a lower form can still be missed, above all in a glass.", "notes": ["In r²SCAN the bonding also changed over 5 Å from the defect (Ta24–N46), which is particular to this model, and the bands' shifts include that dipole.", "The clean oxide has filled states of its own in its gap, 0.5 eV under the Fermi level in r²SCAN.", "In HSE06, LAK and r²SCAN the program warned that some Bader basins are unstable, as they can be in a metal, so those atoms' charges are less sure."], "conventions": "A formation energy exchanges atoms with O₂ molecules. Edges and peaks count from the Fermi level, and the near atoms' places from the defect, with z rising through the oxide from interface 1 to 2. The barrier runs from the Fermi level to the oxide's conduction edge. The bands' shift fades towards a far electrode because the two are shorted. The barrier's shift follows that of the bands back to the nearer interface, and a positive one raises the electrode's effective work function.", "formation_energy_eV": {"HSE06": -2.06, "LAK": -2.14, "r²SCAN": -2.3, "PBEsol": -2.1}, "shift_of_that_barrier_eV": {"HSE06": -0.04, "LAK": -0.01, "r²SCAN": -0.01, "PBEsol": 0.0}, "agreement_of_the_functionals": {"formation_energy": "the same sign in all, with a spread of 0.24 eV, or 11% of its mean size", "shift_of_the_barrier": "within 0.02 eV of zero in some, with a spread of 0.04 eV"}, "relaxed_structure": {"r²SCAN": {"bonds_angstrom": {"O311": {"Ta86": 2.02, "Ta74": 2.04, "Ta102": 2.07, "Ta64": 2.12}}, "broken_bonds_angstrom": {"Ta24–N46": 2.87, "N54–Ta64": 3.17, "N70–Ta74": 3.05, "N82–Ta86": 3.06}, "largest_move_of_a_host_atom_angstrom": {"within 5 Å": 0.76, "beyond": 0.54}, "near_atoms_angstrom": {"O311": [0.0, 0.0, 0.0], "Ta86": [-1.18, 1.21, 1.1], "Ta74": [1.09, 1.52, -0.81], "Ta102": [1.3, -1.09, 1.18], "Ta64": [-0.85, -1.71, -0.9], "N54": [-1.52, 1.38, -1.09], "N70": [1.48, -1.5, -0.98], "N82": [-0.79, -1.82, 1.28], "N92": [0.87, 1.9, 1.3], "N30": [-0.76, -1.08, -2.93], "Ta50": [1.45, -0.64, -2.85], "N60": [-2.98, -1.18, -0.97], "N83": [-3.16, 0.43, 1.18], "Ta126": [0.83, 1.02, 3.22], "N40": [0.99, 1.45, -3.04], "Ta73": [3.43, -0.4, -0.78], "Ta116": [-0.84, -1.21, 3.25]}}}, "other_minima_without_the_electronic_search": {"r²SCAN": [{"eV_higher": 0.06, "bonded_to": "four Ta"}, {"eV_higher": 0.16, "bonded_to": "four Ta"}, {"eV_higher": 0.21, "bonded_to": "four Ta"}, {"eV_higher": 0.76, "bonded_to": "four Ta"}, {"eV_higher": 0.88, "bonded_to": "four Ta"}]}, "electrons": {"HSE06": {"oxide_edges_nearest_the_defect_in_the_clean_stack_eV": {"valence": -4.72}, "bader_charges": {"O311": -1.32, "Ta86": 2.32, "Ta74": 1.9, "Ta102": 1.68, "Ta64": 2.02}, "their_changes_from_the_clean_stack": {"Ta86": 0.55, "Ta74": 0.12, "Ta102": 0.24, "Ta64": 0.11}, "spin_on_the_near_atoms_muB": 0.0, "shift_of_the_oxide's_bands_eV_by_distance_from_that_interface": {"4 Å": -0.02, "7 Å": -0.04, "9 Å": -0.05, "12 Å": -0.06, "15 Å": -0.05}}, "LAK": {"oxide_edges_nearest_the_defect_in_the_clean_stack_eV": {"valence": -4.11, "conduction": 0.7}, "bader_charges": {"O311": -1.32, "Ta86": 2.38, "Ta74": 1.96, "Ta102": 1.75, "Ta64": 2.07}, "their_changes_from_the_clean_stack": {"Ta86": 0.56, "Ta74": 0.14, "Ta102": 0.23, "Ta64": 0.12}, "spin_on_the_near_atoms_muB": 0.02, "shift_of_the_oxide's_bands_eV_by_distance_from_that_interface": {"4 Å": 0.01, "7 Å": -0.01, "9 Å": -0.02, "12 Å": -0.02, "15 Å": -0.01}}, "r²SCAN": {"oxide_edges_nearest_the_defect_in_the_clean_stack_eV": {"valence": -3.93}, "bader_charges": {"O311": -1.29, "Ta86": 2.27, "Ta74": 1.87, "Ta102": 1.65, "Ta64": 1.98}, "their_changes_from_the_clean_stack": {"Ta86": 0.52, "Ta74": 0.11, "Ta102": 0.24, "Ta64": 0.11}, "spin_on_the_near_atoms_muB": 0.0, "shift_of_the_oxide's_bands_eV_by_distance_from_that_interface": {"4 Å": 0.0, "7 Å": -0.01, "9 Å": -0.02, "12 Å": -0.03, "15 Å": -0.02}}, "PBEsol": {"oxide_edges_nearest_the_defect_in_the_clean_stack_eV": {"valence": -3.5}, "bader_charges": {"O311": -1.24, "Ta86": 2.13, "Ta74": 1.78, "Ta102": 1.56, "Ta64": 1.88}, "their_changes_from_the_clean_stack": {"Ta86": 0.46, "Ta74": 0.1, "Ta102": 0.25, "Ta64": 0.11}, "spin_on_the_near_atoms_muB": 0.0, "shift_of_the_oxide's_bands_eV_by_distance_from_that_interface": {"4 Å": 0.01, "7 Å": -0.01, "9 Å": -0.02, "12 Å": -0.02, "15 Å": -0.01}}}, "run_times": ["survey of an interstitial's places with the learned potential PET-MAD (311 atoms): 374 s on 16 vCPUs (AMD EPYC).", "search of the defect's forms with the learned potential PET-MAD (311 atoms): 1,185 s on 16 vCPUs (AMD EPYC).", "relaxation with r²SCAN (310 atoms): 14 s on one H200.", "single point with r²SCAN, 4 runs (310 to 311 atoms): 575 to 2,141 s each on 32 vCPUs (AMD EPYC).", "relaxation with r²SCAN, 8 runs (310 to 311 atoms): 463 to 1,184 s each on 32 vCPUs (AMD EPYC, Intel Xeon).", "relaxations with a learned potential, and not DFT (311 atoms): 16 s on one shared H100.", "single point with HSE06, 2 runs (310 to 311 atoms): 318 to 397 s each on one H200.", "single point with LAK, 2 runs (310 to 311 atoms): 2,741 to 7,977 s each on 32 vCPUs (AMD EPYC, Intel Xeon).", "single point with PBEsol, 2 runs (310 to 311 atoms): 1,035 to 1,454 s each on 32 vCPUs (AMD EPYC, Intel Xeon)."]}